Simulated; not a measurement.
{"formula": "Pd(NO3)2", "space_group": "P2_1/c", "property": "point defect", "of": {"defect": "Gd on Pd's site"}, "method": {"name": "DD-RSH-CAM supercell at one k-point, with the atoms held where r²SCAN+rVV10 left them after a search in PBEsol, and corrected for its size, with the 4f electrons of Gd held in the core, as many as Gd³⁺ has", "program": "VASP 6.6.1, with our DFT code for the band gap and the permittivities, and pydefect 0.10.1 for the correction", "known_error": "This sort of defect wasn't checked systematically, but donors' levels deeper than 0.1 eV were 0.4 eV from measured ones on average, and anion vacancies' 0.2 eV; any level at which the 4f shell of Gd gains or loses an electron is missing, and so is any charge that needs one."}, "notes": ["Charges from +1 to −1 were calculated, in a supercell of 72 atoms whose images lie 10.1 Å apart. There, at one mean-value k-point, away from Γ, VASP relaxed nine defect structures with PBEsol, and then, with r²SCAN+rVV10, the best at each charge that the defect held. A relaxation stops, often at its first step in the second functional, once it is predicted to gain under 4 meV more in the first or 8 meV in the second, and that gain is counted. One that runs out of steps may have up to 50 meV left. The size correction (after Kumagai and Oba) uses a static permittivity of 3.7 to 6.5 by axis.", "VASP then ran DD-RSH-CAM on three of the defect's structures and on the perfect cell, with the atoms held. Those are the states that were stable in r²SCAN or might become so, and the hybrid hasn't tested any other charge. The valence-band top is the perfect cell's highest level, moved by r²SCAN's step from its k-point to the true top, and the gap of 6.0 eV is DD-RSH-CAM's by our DFT code. DD-RSH-CAM's share of exact exchange falls from 100% at short range to 26% at long range, which is the inverse of the crystal's electronic permittivity, and is half way between at 0.4 Å. Where a band edge is made of d levels whose shell isn't full, DD-RSH-CAM's gap can be far too wide: by 1 to 3 eV in the monoxides from MnO to NiO (Liu et al., 2020, J. Phys.: Condens. Matter 32, 015502). In our tests it is 0.7 eV too wide in TiO₂, whose shell is empty, and in LiCoO₂, whose cobalt has no moment, it is 6.5 eV where HSE06 gives 4.2.", "The 4f electrons of Gd are held in the core, so any band edge, level or trapping that they would bring is left out.", "Only the nearest neighbours are listed, so longer bonds may be left out.", "The remaining notes are on the crystal's structure and ground state.", "In our tests on compounds of Rh, Ir, Pd, Pt or Au with oxygen or a halogen, the gap in r²SCAN+rVV10 was typically 30 to 50% narrower than HSE06's, which may itself be too wide."], "caution": "Some of these results are doubtful; see the notes after them.", "values": {"host_band_gap_eV": 6.0, "stable_charges": [1, 0, -1], "transition_levels": [{"charges": "+1/0", "above_valence_band_eV": 3.28, "below_conduction_band_eV": 2.72}, {"charges": "0/-1", "above_valence_band_eV": 4.64, "below_conduction_band_eV": 1.36}]}, "structure": {"cell": {"a": 4.61, "b": 5.93, "c": 8.138, "beta": 108.53}, "sites": [["Pd", "2a", 0, 0, 0], ["N", "4e", 0.2939, 0.1848, 0.328], ["O", "4e", 0.031, 0.1935, 0.2099], ["O", "4e", 0.3315, 0.1919, 0.9614], ["O", "4e", 0.5015, 0.0684, 0.3171]], "relaxed_in": "r²SCAN+rVV10", "starting_structure": "a calculated one from the Materials Project"}, "ground_state": {"method": "r²SCAN+rVV10", "program": "our DFT code", "energy_above_hull_meV_per_atom": 0, "magnetic_order": "none"}, "notes_on_the_results": {"notes": ["As the Fermi level rises through the gap, the defect's charge goes from +1 to 0, then −1. (+1/0) lies 3.28 eV above the valence-band top and 2.72 eV below the conduction-band bottom. (0/−1) lies 4.64 eV above the valence-band top and 1.36 eV below the conduction-band bottom.", "Counting from the valence-band top, the study from r²SCAN+rVV10's energies, in HSE06's gap of 3.5 eV, has (+1/0) at 1.92 eV; (0/−1) at 2.54 eV. That puts (+1/0) 1.62 eV and (0/−1) 1.00 eV below HSE06's conduction-band bottom.", "At a charge of +1, it has 9 O at 2.26 to 2.70 Å and 1 N at 2.75 Å, where Pd had 5 O at 2.01 to 2.89 Å and 1 N at 2.80 Å, and lies 0.7 Å off the site, and 2 O atoms have moved 0.5 to 0.7 Å off their sites. At a charge of 0, with one unpaired electron and 71% of the atoms' spin on one N and one O, it has 8 O at 2.28 to 2.52 Å, where Pd had 4 O at 2.02 Å, and lies 1.1 Å off the site. At a charge of −1, it has 4 O at 1.99 to 2.37 Å, where Pd had 4 O at 2.02 Å (of which 2 O are now 2.51 to 2.54 Å away), and lies 1.2 Å off the site, and 2 O atoms have moved 0.9 to 1.0 Å off their sites.", "At a charge of −1, DD-RSH-CAM leaves a force of 2.0 eV/Å, net of any in the perfect cell, on an atom, so that state might gain up to some tenths of an eV by relaxing."]}, "run_times": {"this_property": ["Our DFT code, r²SCAN DFPT permittivity and Born charges with their ground state (18 atoms, 72 k-points, further k-points of its own for the field's response): 14 s on 16 vCPUs (AMD EPYC).", "Our DFT code, RPA@r²SCAN dielectric matrix at one q-point with its ground state (18 atoms, 2 k-points, 880 empty bands, 150 eV screening cutoff): 17 s on 16 vCPUs (AMD EPYC).", "Our DFT code, DD-RSH-CAM single point (18 atoms, 54 k-points): 76 s on 16 vCPUs (AMD EPYC).", "Our DFT code, DD-RSH-CAM's screened stand-in single point with band energies (18 atoms, 54 k-points, bands at 1 k-point): 1.9 min on 16 vCPUs (AMD EPYC).", "Our DFT code, r²SCAN single point (18 atoms, 54 k-points): 7 s on 4 vCPUs (AMD EPYC).", "Our DFT code, r²SCAN single point (18 atoms, 200 k-points): 8 s on 16 vCPUs (AMD EPYC).", "Our DFT code, r²SCAN single point with band energies (18 atoms, 54 k-points, bands at 101 k-points): 7 s on 16 vCPUs (AMD EPYC).", "Our DFT code, r²SCAN single point with band energies, 2 runs (18 atoms): 6 s (54 k-points, bands at 11 k-points) and 11 s (96 k-points, bands at 4 k-points) on 4 vCPUs (AMD EPYC).", "Our DFT code, HSE06 single point with band energies (18 atoms, 54 k-points, bands at 1 k-point): 55 s on 16 vCPUs (AMD EPYC).", "Our DFT code, r²SCAN DFPT Γ-point phonons, permittivity and Born charges with their ground state (18 atoms, 72 k-points, further k-points of its own for the field's response): 49 s on 16 vCPUs (AMD EPYC).", "pydefect, finite-size charge corrections, 14 runs: 2 to 5 s each on 4 vCPUs (AMD EPYC), summing to 35 s.", "Its runs, timed or not, include those on the perfect crystal, and the semilocal search for the defect's structures."]}}